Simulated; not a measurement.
{"formula": "Y2CuGa", "space_group": "Fm-3m", "property": "relaxed structure and formation energy", "method": {"name": "r²SCAN", "program": "dft", "known_error": "On alloys and other crystals with few anions or none in our tests, it missed measured formation enthalpies by 0.05 eV per atom and volumes by 1.5% on average. Its competing phases and elements may have used any of our builds. Put on one zero, their energies agreed within 0.13 meV per atom in nine of ten, but about one magnetic run in fifty ended in another state."}, "notes": ["A learned potential took the relaxation's first steps, and DFT finished it. No distortion of lower symmetry was looked for, except any that an order of spins or orbitals brings, so the crystal may be unstable against one.", "The hull is built from a list of measured and predicted phases of these elements, in the same method. Most of those were relaxed by a learned potential and then loosely by DFT, which in a few left the potential's cell as it was.", "In our tests the cohesive energies of 22 transition metals missed by 0.4 eV per atom on average, and a compound carries its elements' errors in proportion.", "The states at the Fermi level are averaged over about 0.1 eV.", "The formation energy is relative to hcp Y (ferromagnetic in r²SCAN, unlike the real metal; the moments lower that metal by about 40 meV per Y atom), fcc Cu and α-Ga.", "Our list of phases has no other structure of this formula, so none was compared."], "structure": {"cell": {"a": 7.058}, "sites": [["Y", "8c", 0.25, 0.25, 0.25], ["Cu", "4a", 0, 0, 0], ["Ga", "4b", 0.5, 0.5, 0.5]], "relaxed_in": "r²SCAN", "before_relaxation": {"source": "a calculated one from the Alexandria database", "space_group": "Fm-3m", "cell": {"a": 7.093}, "sites": [["Y", "8c", 0.25, 0.25, 0.25], ["Cu", "4a", 0, 0, 0], ["Ga", "4b", 0.5, 0.5, 0.5]]}}, "values": {"formation_energy_eV_per_atom": -0.46, "energy_above_hull_meV_per_atom": 44, "cohesive_energy_eV_per_atom": 4.2, "band_gap_eV": 0.0, "states_at_fermi_level_per_eV_per_atom": 0.57, "unenhanced_sommerfeld_coefficient_mJ_per_K2_per_mol_of_atoms": 1.34, "density_g_per_cm3": 5.88, "volume_Å3_per_atom": 21.98, "magnetic_order": "none", "dimensions_of_bonding": 3, "is_polar": false, "nearest_neighbours_Å": {"Y–Cu": 3.06, "Y–Ga": 3.06}, "neighbours": {"Y": "4 Ga at 3.06 Å, 4 Cu at 3.06 Å and 6 Y at 3.53 Å", "Cu": "8 Y at 3.06 Å [cube]", "Ga": "8 Y at 3.06 Å [cube]"}, "shortest_distances_of_other_pairs_Å": {"Cu–Ga": 3.53}, "lowest_mixture_of_other_formulas": [{"formula": "YCu", "space_group": "Pnma", "share_of_atoms": 0.5, "formation_energy_eV_per_atom": -0.242, "structure_is_from": "the Materials Project"}, {"formula": "YGa", "space_group": "Cmcm", "share_of_atoms": 0.5, "formation_energy_eV_per_atom": -0.764, "structure_is_from": "the Materials Project"}], "energy_above_that_mixture_meV_per_atom": 44}, "notes_on_the_results": {"notes": ["The relaxed crystal is itself among the listed phases, one built by analogy with a form of Pm₂CuGa.", "No lower state came from starting with parallel or opposed spins."]}, "run_times": {"relaxation_and_ground_state": ["The learned potential PET-MAD, first guess at the structure, which DFT may not use (4 atoms): 14 s on 4 vCPUs (AMD EPYC).", "r²SCAN single point, 12 runs: from 5 s (4 atoms, 7×7×7 k-mesh, light settings) to 18 s (8 atoms, 256 k-points, spin-polarised, light settings) on 4 vCPUs (AMD EPYC), summing to 1.8 min.", "r²SCAN relaxation, 2 runs (4 atoms, 4 steps): 7 s (432 k-points) and 13 s (13×13×13 k-mesh) on 4 vCPUs (AMD EPYC).", "r²SCAN single point with band energies (4 atoms, 8×8×8 k-mesh, bands at 96 k-points): 7 s on 4 vCPUs (AMD EPYC).", "Together these used 9.7 vCPU-minutes."]}}